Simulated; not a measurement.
{"series": "dissociative adsorption, as the face changes (reaction: SiH₄(g) → SiH₃* + H*; crystal: Si; cover of the other sites: H; site's atoms: Ge and Ge)", "what_changes": "the face", "about": "These values are gathered from the members' own records, and the series may have further members that aren't given here. A pair of members is compared in the methods that have both. The methods disagree on it if two put it in opposite orders, each by more than any stated margin, and it's otherwise too close to tell if one is within that margin. Signs are counted likewise. A percentage is null where the mean size is within the margin. Agreement between methods doesn't show that they're right.", "quantities": [{"quantity": "the barrier from the lowest earlier minimum on the surface to the saddle, in eV", "methods_and_checks": [{"for": ["(001)-2×1 with rebonded SB steps, at two neighbouring rebonded atoms at a step's foot (bare Ge and bare Ge)"], "about": "Plane-wave PAW DFT on slabs in the DFT code, with no zero-point terms. A learned potential proposed the structures, r²SCAN+rVV10 converged them, and any other method is a single point on those. This sort of step missed our check against measurements. Against 3 measured activation energies of hydrides' and HCl's sticking on Si(001) and Ge(001), with zero-point terms added and the lowest of our mechanisms for each, r²SCAN+rVV10 was off by 0.33 eV on average (98% of their mean size), and too low in each. On the same structures the error was 0.26 eV (77%) in HSE06-D3(BJ), 0.21 eV (62%) in rev-vdW-DF2, 0.19 eV (57%) in RPBE. An apparent activation energy of sticking is only a rough measure of the saddle's energy from the gas. RPBE has no dispersion term, so can put a state that dispersion binds, as it does a large adsorbed molecule, far too high. The methods' agreement is therefore also counted without it."}, {"for": ["(001)-2×1, at the two atoms of one dimer (bare Ge and bare Ge)", "(110), at two bonded surface atoms (bare Ge and bare Ge)"], "about": "Plane-wave PAW DFT on slabs in the DFT code, with no zero-point terms. A learned potential proposed the structures, r²SCAN+rVV10 converged them, and any other method is a single point on those. This sort of step missed our check against measurements. Against 3 measured activation energies of hydrides' and HCl's sticking on Si(001) and Ge(001), with zero-point terms added and the lowest of our mechanisms for each, r²SCAN+rVV10 was off by 0.33 eV on average (98% of their mean size), and too low in each. On the same structures the error was 0.26 eV (77%) in HSE06-D3(BJ), 0.21 eV (62%) in rev-vdW-DF2, 0.19 eV (57%) in RPBE. An apparent activation energy of sticking is only a rough measure of the saddle's energy from the gas. RPBE has no dispersion term, so can put a state that dispersion binds, as it does a large adsorbed molecule, far too high. The methods' agreement is therefore also counted without it. A value “on a cluster” is a hybrid's on the slab, corrected to the named method on a cluster that is cut from it, and so isn't independent of that hybrid's."}], "members": [{"member": "(001)-2×1 with rebonded SB steps, at two neighbouring rebonded atoms at a step's foot (bare Ge and bare Ge)", "r²SCAN+rVV10": 0.11, "HSE06-D3(BJ)": 0.15, "rev-vdW-DF2": 0.16, "RPBE": 0.07}, {"member": "(001)-2×1, at the two atoms of one dimer (bare Ge and bare Ge)", "r²SCAN+rVV10": 0.48, "CCSD(T) on a cluster": 0.63, "HSE06-D3(BJ)": 0.54, "rev-vdW-DF2": 0.61, "RPBE": 0.62, "ωB97M-V": 0.69}, {"member": "(110), at two bonded surface atoms (bare Ge and bare Ge)", "r²SCAN+rVV10": 0.67, "CCSD(T) on a cluster": 0.82, "HSE06-D3(BJ)": 0.74, "rev-vdW-DF2": 0.81, "RPBE": 0.77, "ωB97M-V on a cluster": 0.86}], "agreement": {"margin": 0.03, "all methods but RPBE and CCSD(T) on a cluster and ωB97M-V on a cluster": {"on_each_member's_sign": {"agree": 3, "disagree": 0}, "on_each_pair's_order": {"agree": 3, "disagree": 0}}, "all methods": {"on_each_member's_sign": {"agree": 3, "disagree": 0}, "on_each_pair's_order": {"agree": 3, "disagree": 0}}, "HSE06-D3(BJ) against r²SCAN+rVV10": {"on_each_member's_sign": {"agree": 3, "disagree": 0}, "on_each_pair's_order": {"agree": 3, "disagree": 0}, "mean_difference": 0.0567, "mean_absolute_difference_as_percent_of_the_mean_size": 13.5, "mean_absolute_difference_in_changes_between_members_as_percent_of_their_mean_size": 5.4}, "rev-vdW-DF2 against r²SCAN+rVV10": {"on_each_member's_sign": {"agree": 3, "disagree": 0}, "on_each_pair's_order": {"agree": 3, "disagree": 0}, "mean_difference": 0.107, "mean_absolute_difference_as_percent_of_the_mean_size": 25.4, "mean_absolute_difference_in_changes_between_members_as_percent_of_their_mean_size": 16.1}, "RPBE against r²SCAN+rVV10": {"on_each_member's_sign": {"agree": 3, "disagree": 0}, "on_each_pair's_order": {"agree": 3, "disagree": 0}, "mean_difference": 0.0667, "mean_absolute_difference_as_percent_of_the_mean_size": 22.2, "mean_absolute_difference_in_changes_between_members_as_percent_of_their_mean_size": 32.1}, "CCSD(T) on a cluster against r²SCAN+rVV10": {"on_each_member's_sign": {"agree": 2, "disagree": 0}, "on_each_pair's_order": {"agree": 1, "disagree": 0}, "mean_difference": 0.15, "mean_absolute_difference_as_percent_of_the_mean_size": 26.1, "mean_absolute_difference_in_changes_between_members_as_percent_of_their_mean_size": 0.0}}}, {"quantity": "the largest rise on the whole way from the reactants to the products, any desorption included, in eV", "methods_and_checks": [{"for": ["(001)-2×1 with rebonded SB steps, at two neighbouring rebonded atoms at a step's foot (bare Ge and bare Ge)"], "about": "Plane-wave PAW DFT on slabs in the DFT code, with no zero-point terms. A learned potential proposed the structures, r²SCAN+rVV10 converged them, and any other method is a single point on those. This sort of step missed our check against measurements. Against 3 measured activation energies of hydrides' and HCl's sticking on Si(001) and Ge(001), with zero-point terms added and the lowest of our mechanisms for each, r²SCAN+rVV10 was off by 0.33 eV on average (98% of their mean size), and too low in each. On the same structures the error was 0.26 eV (77%) in HSE06-D3(BJ), 0.21 eV (62%) in rev-vdW-DF2, 0.19 eV (57%) in RPBE. An apparent activation energy of sticking is only a rough measure of the saddle's energy from the gas. RPBE has no dispersion term, so can put a state that dispersion binds, as it does a large adsorbed molecule, far too high. The methods' agreement is therefore also counted without it."}, {"for": ["(001)-2×1, at the two atoms of one dimer (bare Ge and bare Ge)", "(110), at two bonded surface atoms (bare Ge and bare Ge)"], "about": "Plane-wave PAW DFT on slabs in the DFT code, with no zero-point terms. A learned potential proposed the structures, r²SCAN+rVV10 converged them, and any other method is a single point on those. This sort of step missed our check against measurements. Against 3 measured activation energies of hydrides' and HCl's sticking on Si(001) and Ge(001), with zero-point terms added and the lowest of our mechanisms for each, r²SCAN+rVV10 was off by 0.33 eV on average (98% of their mean size), and too low in each. On the same structures the error was 0.26 eV (77%) in HSE06-D3(BJ), 0.21 eV (62%) in rev-vdW-DF2, 0.19 eV (57%) in RPBE. An apparent activation energy of sticking is only a rough measure of the saddle's energy from the gas. RPBE has no dispersion term, so can put a state that dispersion binds, as it does a large adsorbed molecule, far too high. The methods' agreement is therefore also counted without it. A value “on a cluster” is a hybrid's on the slab, corrected to the named method on a cluster that is cut from it, and so isn't independent of that hybrid's."}], "members": [{"member": "(001)-2×1 with rebonded SB steps, at two neighbouring rebonded atoms at a step's foot (bare Ge and bare Ge)", "r²SCAN+rVV10": 0.11, "HSE06-D3(BJ)": 0.15, "rev-vdW-DF2": 0.16, "RPBE": 0.07}, {"member": "(001)-2×1, at the two atoms of one dimer (bare Ge and bare Ge)", "r²SCAN+rVV10": 0.48, "CCSD(T) on a cluster": 0.63, "HSE06-D3(BJ)": 0.54, "rev-vdW-DF2": 0.61, "RPBE": 0.69, "ωB97M-V": 0.69}, {"member": "(110), at two bonded surface atoms (bare Ge and bare Ge)", "r²SCAN+rVV10": 0.67, "CCSD(T) on a cluster": 0.82, "HSE06-D3(BJ)": 0.74, "rev-vdW-DF2": 0.81, "RPBE": 0.96, "ωB97M-V on a cluster": 0.86}], "agreement": {"margin": 0.03, "all methods but RPBE and CCSD(T) on a cluster and ωB97M-V on a cluster": {"on_each_member's_sign": {"agree": 3, "disagree": 0}, "on_each_pair's_order": {"agree": 3, "disagree": 0}}, "all methods": {"on_each_member's_sign": {"agree": 3, "disagree": 0}, "on_each_pair's_order": {"agree": 3, "disagree": 0}}, "HSE06-D3(BJ) against r²SCAN+rVV10": {"on_each_member's_sign": {"agree": 3, "disagree": 0}, "on_each_pair's_order": {"agree": 3, "disagree": 0}, "mean_difference": 0.0567, "mean_absolute_difference_as_percent_of_the_mean_size": 13.5, "mean_absolute_difference_in_changes_between_members_as_percent_of_their_mean_size": 5.4}, "rev-vdW-DF2 against r²SCAN+rVV10": {"on_each_member's_sign": {"agree": 3, "disagree": 0}, "on_each_pair's_order": {"agree": 3, "disagree": 0}, "mean_difference": 0.107, "mean_absolute_difference_as_percent_of_the_mean_size": 25.4, "mean_absolute_difference_in_changes_between_members_as_percent_of_their_mean_size": 16.1}, "RPBE against r²SCAN+rVV10": {"on_each_member's_sign": {"agree": 3, "disagree": 0}, "on_each_pair's_order": {"agree": 3, "disagree": 0}, "mean_difference": 0.153, "mean_absolute_difference_as_percent_of_the_mean_size": 42.9, "mean_absolute_difference_in_changes_between_members_as_percent_of_their_mean_size": 58.9}, "CCSD(T) on a cluster against r²SCAN+rVV10": {"on_each_member's_sign": {"agree": 2, "disagree": 0}, "on_each_pair's_order": {"agree": 1, "disagree": 0}, "mean_difference": 0.15, "mean_absolute_difference_as_percent_of_the_mean_size": 26.1, "mean_absolute_difference_in_changes_between_members_as_percent_of_their_mean_size": 0.0}}}, {"quantity": "the saddle's energy from the gas, in eV", "methods_and_checks": [{"for": ["(001)-2×1 with rebonded SB steps, at two neighbouring rebonded atoms at a step's foot (bare Ge and bare Ge)"], "about": "Plane-wave PAW DFT on slabs in the DFT code, with no zero-point terms. A learned potential proposed the structures, r²SCAN+rVV10 converged them, and any other method is a single point on those. This sort of step missed our check against measurements. Against 3 measured activation energies of hydrides' and HCl's sticking on Si(001) and Ge(001), with zero-point terms added and the lowest of our mechanisms for each, r²SCAN+rVV10 was off by 0.33 eV on average (98% of their mean size), and too low in each. On the same structures the error was 0.26 eV (77%) in HSE06-D3(BJ), 0.21 eV (62%) in rev-vdW-DF2, 0.19 eV (57%) in RPBE. An apparent activation energy of sticking is only a rough measure of the saddle's energy from the gas. RPBE has no dispersion term, so can put a state that dispersion binds, as it does a large adsorbed molecule, far too high. The methods' agreement is therefore also counted without it."}, {"for": ["(001)-2×1, at the two atoms of one dimer (bare Ge and bare Ge)", "(110), at two bonded surface atoms (bare Ge and bare Ge)"], "about": "Plane-wave PAW DFT on slabs in the DFT code, with no zero-point terms. A learned potential proposed the structures, r²SCAN+rVV10 converged them, and any other method is a single point on those. This sort of step missed our check against measurements. Against 3 measured activation energies of hydrides' and HCl's sticking on Si(001) and Ge(001), with zero-point terms added and the lowest of our mechanisms for each, r²SCAN+rVV10 was off by 0.33 eV on average (98% of their mean size), and too low in each. On the same structures the error was 0.26 eV (77%) in HSE06-D3(BJ), 0.21 eV (62%) in rev-vdW-DF2, 0.19 eV (57%) in RPBE. An apparent activation energy of sticking is only a rough measure of the saddle's energy from the gas. RPBE has no dispersion term, so can put a state that dispersion binds, as it does a large adsorbed molecule, far too high. The methods' agreement is therefore also counted without it. A value “on a cluster” is a hybrid's on the slab, corrected to the named method on a cluster that is cut from it, and so isn't independent of that hybrid's."}], "members": [{"member": "(001)-2×1 with rebonded SB steps, at two neighbouring rebonded atoms at a step's foot (bare Ge and bare Ge)", "r²SCAN+rVV10": -0.16, "HSE06-D3(BJ)": -0.26, "rev-vdW-DF2": -0.29, "RPBE": 0.09}, {"member": "(001)-2×1, at the two atoms of one dimer (bare Ge and bare Ge)", "r²SCAN+rVV10": 0.18, "CCSD(T) on a cluster": 0.33, "HSE06-D3(BJ)": 0.14, "rev-vdW-DF2": 0.33, "RPBE": 0.69, "ωB97M-V": 0.31}, {"member": "(110), at two bonded surface atoms (bare Ge and bare Ge)", "r²SCAN+rVV10": 0.36, "CCSD(T) on a cluster": 0.49, "HSE06-D3(BJ)": 0.31, "rev-vdW-DF2": 0.52, "RPBE": 0.96, "ωB97M-V on a cluster": 0.48}], "agreement": {"margin": 0.03, "all methods but RPBE and CCSD(T) on a cluster and ωB97M-V on a cluster": {"on_each_member's_sign": {"agree": 3, "disagree": 0}, "on_each_pair's_order": {"agree": 3, "disagree": 0}}, "all methods": {"on_each_member's_sign": {"agree": 2, "disagree": 1}, "on_each_pair's_order": {"agree": 3, "disagree": 0}}, "HSE06-D3(BJ) against r²SCAN+rVV10": {"on_each_member's_sign": {"agree": 3, "disagree": 0}, "on_each_pair's_order": {"agree": 3, "disagree": 0}, "mean_difference": -0.0633, "mean_absolute_difference_as_percent_of_the_mean_size": 27.1, "mean_absolute_difference_in_changes_between_members_as_percent_of_their_mean_size": 11.5}, "rev-vdW-DF2 against r²SCAN+rVV10": {"on_each_member's_sign": {"agree": 3, "disagree": 0}, "on_each_pair's_order": {"agree": 3, "disagree": 0}, "mean_difference": 0.06, "mean_absolute_difference_as_percent_of_the_mean_size": 62.9, "mean_absolute_difference_in_changes_between_members_as_percent_of_their_mean_size": 55.8}, "RPBE against r²SCAN+rVV10": {"on_each_member's_sign": {"agree": 2, "disagree": 1}, "on_each_pair's_order": {"agree": 3, "disagree": 0}, "mean_difference": 0.453, "mean_absolute_difference_as_percent_of_the_mean_size": 194.3, "mean_absolute_difference_in_changes_between_members_as_percent_of_their_mean_size": 67.3}, "CCSD(T) on a cluster against r²SCAN+rVV10": {"on_each_member's_sign": {"agree": 2, "disagree": 0}, "on_each_pair's_order": {"agree": 1, "disagree": 0}, "mean_difference": 0.14, "mean_absolute_difference_as_percent_of_the_mean_size": 51.9, "mean_absolute_difference_in_changes_between_members_as_percent_of_their_mean_size": 11.1}}}, {"quantity": "the adsorption energy, in eV", "methods_and_checks": [{"for": ["(001)-2×1 with rebonded SB steps, at two neighbouring rebonded atoms at a step's foot (bare Ge and bare Ge)"], "about": "Plane-wave PAW DFT on slabs in the DFT code, with no zero-point terms. A learned potential proposed the structures, r²SCAN+rVV10 converged them, and any other method is a single point on those. This sort of step missed our check against measurements. Against 3 measured activation energies of hydrides' and HCl's sticking on Si(001) and Ge(001), with zero-point terms added and the lowest of our mechanisms for each, r²SCAN+rVV10 was off by 0.33 eV on average (98% of their mean size), and too low in each. On the same structures the error was 0.26 eV (77%) in HSE06-D3(BJ), 0.21 eV (62%) in rev-vdW-DF2, 0.19 eV (57%) in RPBE. An apparent activation energy of sticking is only a rough measure of the saddle's energy from the gas. RPBE has no dispersion term, so can put a state that dispersion binds, as it does a large adsorbed molecule, far too high. The methods' agreement is therefore also counted without it."}, {"for": ["(001)-2×1, at the two atoms of one dimer (bare Ge and bare Ge)", "(110), at two bonded surface atoms (bare Ge and bare Ge)"], "about": "Plane-wave PAW DFT on slabs in the DFT code, with no zero-point terms. A learned potential proposed the structures, r²SCAN+rVV10 converged them, and any other method is a single point on those. This sort of step missed our check against measurements. Against 3 measured activation energies of hydrides' and HCl's sticking on Si(001) and Ge(001), with zero-point terms added and the lowest of our mechanisms for each, r²SCAN+rVV10 was off by 0.33 eV on average (98% of their mean size), and too low in each. On the same structures the error was 0.26 eV (77%) in HSE06-D3(BJ), 0.21 eV (62%) in rev-vdW-DF2, 0.19 eV (57%) in RPBE. An apparent activation energy of sticking is only a rough measure of the saddle's energy from the gas. RPBE has no dispersion term, so can put a state that dispersion binds, as it does a large adsorbed molecule, far too high. The methods' agreement is therefore also counted without it. A value “on a cluster” is a hybrid's on the slab, corrected to the named method on a cluster that is cut from it, and so isn't independent of that hybrid's."}], "members": [{"member": "(001)-2×1 with rebonded SB steps, at two neighbouring rebonded atoms at a step's foot (bare Ge and bare Ge)", "r²SCAN+rVV10": -0.27, "HSE06-D3(BJ)": -0.41, "rev-vdW-DF2": -0.45, "RPBE": 0.02}, {"member": "(001)-2×1, at the two atoms of one dimer (bare Ge and bare Ge)", "r²SCAN+rVV10": -0.31, "CCSD(T) on a cluster": -0.3, "HSE06-D3(BJ)": -0.4, "rev-vdW-DF2": -0.28, "RPBE": 0.07, "ωB97M-V": -0.37}, {"member": "(110), at two bonded surface atoms (bare Ge and bare Ge)", "r²SCAN+rVV10": -0.32, "CCSD(T) on a cluster": -0.33, "HSE06-D3(BJ)": -0.43, "rev-vdW-DF2": -0.29, "RPBE": 0.18, "ωB97M-V on a cluster": -0.38}], "agreement": {"margin": 0.03, "all methods but RPBE and CCSD(T) on a cluster and ωB97M-V on a cluster": {"on_each_member's_sign": {"agree": 3, "disagree": 0}, "on_each_pair's_order": {"agree": 0, "disagree": 2, "too_close_to_tell": 1}}, "all methods": {"on_each_member's_sign": {"agree": 0, "disagree": 2, "too_close_to_tell": 1}, "on_each_pair's_order": {"agree": 0, "disagree": 2, "too_close_to_tell": 1}}, "HSE06-D3(BJ) against r²SCAN+rVV10": {"on_each_member's_sign": {"agree": 3, "disagree": 0}, "on_each_pair's_order": {"agree": 0, "disagree": 0, "too_close_to_tell": 3}, "mean_difference": -0.113, "mean_absolute_difference_as_percent_of_the_mean_size": 37.8, "mean_absolute_difference_in_changes_between_members_as_percent_of_their_mean_size": 100.0}, "rev-vdW-DF2 against r²SCAN+rVV10": {"on_each_member's_sign": {"agree": 3, "disagree": 0}, "on_each_pair's_order": {"agree": 0, "disagree": 2, "too_close_to_tell": 1}, "mean_difference": -0.04, "mean_absolute_difference_as_percent_of_the_mean_size": 26.7, "mean_absolute_difference_in_changes_between_members_as_percent_of_their_mean_size": 420.0}, "RPBE against r²SCAN+rVV10": {"on_each_member's_sign": {"agree": 0, "disagree": 2, "too_close_to_tell": 1}, "on_each_pair's_order": {"agree": 0, "disagree": 2, "too_close_to_tell": 1}, "mean_difference": 0.39, "mean_absolute_difference_as_percent_of_the_mean_size": 130.0, "mean_absolute_difference_in_changes_between_members_as_percent_of_their_mean_size": 420.0}, "CCSD(T) on a cluster against r²SCAN+rVV10": {"on_each_member's_sign": {"agree": 2, "disagree": 0}, "on_each_pair's_order": {"agree": 0, "disagree": 0, "too_close_to_tell": 1}, "mean_difference": 0.0, "mean_absolute_difference_as_percent_of_the_mean_size": 3.2, "mean_absolute_difference_in_changes_between_members_as_percent_of_their_mean_size": null}}}, {"quantity": "the reaction energy, in eV", "methods_and_checks": [{"for": ["(001)-2×1 with rebonded SB steps, at two neighbouring rebonded atoms at a step's foot (bare Ge and bare Ge)"], "about": "Plane-wave PAW DFT on slabs in the DFT code, with no zero-point terms. A learned potential proposed the structures, r²SCAN+rVV10 converged them, and any other method is a single point on those. This sort of step missed our check against measurements. Against 3 measured activation energies of hydrides' and HCl's sticking on Si(001) and Ge(001), with zero-point terms added and the lowest of our mechanisms for each, r²SCAN+rVV10 was off by 0.33 eV on average (98% of their mean size), and too low in each. On the same structures the error was 0.26 eV (77%) in HSE06-D3(BJ), 0.21 eV (62%) in rev-vdW-DF2, 0.19 eV (57%) in RPBE. An apparent activation energy of sticking is only a rough measure of the saddle's energy from the gas. RPBE has no dispersion term, so can put a state that dispersion binds, as it does a large adsorbed molecule, far too high. The methods' agreement is therefore also counted without it."}, {"for": ["(001)-2×1, at the two atoms of one dimer (bare Ge and bare Ge)", "(110), at two bonded surface atoms (bare Ge and bare Ge)"], "about": "Plane-wave PAW DFT on slabs in the DFT code, with no zero-point terms. A learned potential proposed the structures, r²SCAN+rVV10 converged them, and any other method is a single point on those. This sort of step missed our check against measurements. Against 3 measured activation energies of hydrides' and HCl's sticking on Si(001) and Ge(001), with zero-point terms added and the lowest of our mechanisms for each, r²SCAN+rVV10 was off by 0.33 eV on average (98% of their mean size), and too low in each. On the same structures the error was 0.26 eV (77%) in HSE06-D3(BJ), 0.21 eV (62%) in rev-vdW-DF2, 0.19 eV (57%) in RPBE. An apparent activation energy of sticking is only a rough measure of the saddle's energy from the gas. RPBE has no dispersion term, so can put a state that dispersion binds, as it does a large adsorbed molecule, far too high. The methods' agreement is therefore also counted without it. A value “on a cluster” is a hybrid's on the slab, corrected to the named method on a cluster that is cut from it, and so isn't independent of that hybrid's."}], "members": [{"member": "(001)-2×1 with rebonded SB steps, at two neighbouring rebonded atoms at a step's foot (bare Ge and bare Ge)", "r²SCAN+rVV10": -1.97, "HSE06-D3(BJ)": -2.12, "rev-vdW-DF2": -1.83, "RPBE": -1.47}, {"member": "(001)-2×1, at the two atoms of one dimer (bare Ge and bare Ge)", "r²SCAN+rVV10": -1.83, "CCSD(T) on a cluster": -1.9, "HSE06-D3(BJ)": -1.92, "rev-vdW-DF2": -1.51, "RPBE": -1.14, "ωB97M-V": -1.92}, {"member": "(110), at two bonded surface atoms (bare Ge and bare Ge)", "r²SCAN+rVV10": -1.74, "CCSD(T) on a cluster": -1.82, "HSE06-D3(BJ)": -1.85, "rev-vdW-DF2": -1.4, "RPBE": -0.93, "ωB97M-V on a cluster": -1.8}], "agreement": {"margin": 0.03, "all methods but RPBE and CCSD(T) on a cluster and ωB97M-V on a cluster": {"on_each_member's_sign": {"agree": 3, "disagree": 0}, "on_each_pair's_order": {"agree": 3, "disagree": 0}}, "all methods": {"on_each_member's_sign": {"agree": 3, "disagree": 0}, "on_each_pair's_order": {"agree": 3, "disagree": 0}}, "HSE06-D3(BJ) against r²SCAN+rVV10": {"on_each_member's_sign": {"agree": 3, "disagree": 0}, "on_each_pair's_order": {"agree": 3, "disagree": 0}, "mean_difference": -0.117, "mean_absolute_difference_as_percent_of_the_mean_size": 6.3, "mean_absolute_difference_in_changes_between_members_as_percent_of_their_mean_size": 26.1}, "rev-vdW-DF2 against r²SCAN+rVV10": {"on_each_member's_sign": {"agree": 3, "disagree": 0}, "on_each_pair's_order": {"agree": 3, "disagree": 0}, "mean_difference": 0.267, "mean_absolute_difference_as_percent_of_the_mean_size": 14.4, "mean_absolute_difference_in_changes_between_members_as_percent_of_their_mean_size": 87.0}, "RPBE against r²SCAN+rVV10": {"on_each_member's_sign": {"agree": 3, "disagree": 0}, "on_each_pair's_order": {"agree": 3, "disagree": 0}, "mean_difference": 0.667, "mean_absolute_difference_as_percent_of_the_mean_size": 36.1, "mean_absolute_difference_in_changes_between_members_as_percent_of_their_mean_size": 134.8}, "CCSD(T) on a cluster against r²SCAN+rVV10": {"on_each_member's_sign": {"agree": 2, "disagree": 0}, "on_each_pair's_order": {"agree": 1, "disagree": 0}, "mean_difference": -0.075, "mean_absolute_difference_as_percent_of_the_mean_size": 4.2, "mean_absolute_difference_in_changes_between_members_as_percent_of_their_mean_size": 11.1}}}]}